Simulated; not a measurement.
{"formula": "CrFe14Al", "space_group": "P4/mmm", "property": "plasma frequency and Fermi velocity", "method": {"name": "r²SCAN", "program": "The DFT code and BoltzTraP2 26.3.1", "known_error": "In our tests on 28 metals, its plasma frequencies missed the measured ones by 13% in the median and were mostly too high, most of all in the magnets Fe and FeSn, at 1.7 and 2.6 times the measured."}, "notes": ["BoltzTraP2 interpolated the bands from 693 irreducible k-points. The sums over the Fermi surface are at 300 K, without spin–orbit coupling. The plasma frequency is Drude's, unscreened. All electrons are taken to have one mean free path λ, which isn't calculated. Correlations that make electrons heavier are left out.", "These are the figures of the magnetic order that is given, and can change much with that order.", "The remaining notes are on the crystal's structure and ground state.", "r²SCAN puts the magnetic metals Cr, Fe and Co too low in energy beside many of their compounds, so one that has been made can seem unstable, most of all where that element is among its competing phases.", "r²SCAN can give a metal moments that are too large, or that the real one lacks, and can choose the wrong order."], "values": {"plasma_frequency_eV": 3.81, "rms_fermi_velocity_1e5_m_per_s": 3.16, "resistivity_times_mean_free_path_1e-16_ohm_m2": 13.9, "lowest_plasma_frequency_eV": 3.76, "highest_plasma_frequency_eV": 3.9, "resistivity_times_mean_free_path_along_best_axis_1e-16_ohm_m2": 13.3, "resistivity_times_mean_free_path_along_worst_axis_1e-16_ohm_m2": 14.2, "spin_polarisation_of_current_percent": 67}, "structure": {"cell": {"a": 5.745, "c": 5.755}, "sites": [["Cr", "1a", 0, 0, 0], ["Fe", "1b", 0, 0, 0.5], ["Fe", "1d", 0.5, 0.5, 0.5], ["Fe", "2e", 0, 0.5, 0.5], ["Fe", "2f", 0, 0.5, 0], ["Fe", "8r", 0.2486, 0.2486, 0.2549], ["Al", "1c", 0.5, 0.5, 0]], "relaxed_in": "r²SCAN", "starting_structure": "a calculated one from the Alexandria database"}, "ground_state": {"method": "r²SCAN", "program": "dft", "energy_above_hull_meV_per_atom": 20, "magnetic_order": "ferrimagnetic"}, "notes_on_the_results": {"notes": ["The plasma frequency is 3.76 eV in the ab plane and 3.90 along c, with a root mean square of 3.81.", "The resistivity times λ is 14.2 × 10⁻¹⁶ Ω m² in the ab plane and 13.3 along c, with a harmonic mean of 13.9.", "The mean plasma frequency is 3.49 eV for the majority spin and 1.54 eV for the minority spin, which add in squares. In these sums the two spins have 0.21 and 0.45 states per eV and atom, with root-mean-square velocities of 5.14 and 1.54 × 10⁵ m/s. With one relaxation time, the current's spin polarisation is 67%, in favour of the majority spin."]}, "run_times": {"this_property": ["r²SCAN single point with band energies, 13 runs (16 atoms, 1,024 k-points, spin-polarised): from 30 s (bands at 50 k-points) to 63 s (bands at 231 k-points) on 16 vCPUs, summing to 11 min.", "BoltzTraP2, band interpolation and Boltzmann transport, 4 runs (16 atoms, 26 bands): from 9 s (50 irreducible k-points) to 14 s (693 irreducible k-points) on 4 vCPUs (AMD EPYC), summing to 43 s.", "Together these used 3.0 vCPU-hours."]}}